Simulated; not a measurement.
{"molecule": "SbCl2(NMe2)", "what": "The cross section and rate for the ionisation of dichloro(dimethylamido)antimony by electrons, with its polarisability, in the gas", "formula": "C2H6Cl2NSb", "ligands": {"NMe2": "dimethylamido"}, "about": "Each species is calculated as one molecule in vacuum, in its lowest form found. Molecules are chosen to fill series, and some have never been made.", "series": ["The ions of MCl2(NMe2), in the gas", "The ions of SbCl2X, in the gas", "The ions of SbCl₃₋ₙ(NMe2)ₙ, in the gas"], "method": {"structure": "The lowest form found of the neutral, a singlet, from starts that the learned potential OrbMol-v2 proposed. It was relaxed in ωB97X-D3(BJ), in PySCF.", "cross_section": "The binary-encounter-Bethe (BEB) model of Kim and Rudd (Phys. Rev. A 50, 3954), a formula with no fitted constant, on the binding and kinetic energies of Hartree–Fock orbitals from PySCF 2.15.1. Those are in def2-TZVP. The level with the largest share (90%) of the orbital that ωB97X-D3(BJ)'s ion lacks is moved to ωB97M-V's vertical ionisation energy, as is any that lies above that, and the others keep Hartree–Fock's energies, which are often too deep. The rates depend strongly on those levels, so they're rougher than the peak. It's the total over all the ions that a collision gives, but leaves out excitation followed by autoionisation. Orbitals of like energies are listed together. Atoms beyond Ne have that basis uncontracted, and SBKJC core potentials, after Huo and Kim (Chem. Phys. Lett. 319, 576). Ionisation from those cores is left out.", "on_G₀W₀'s_levels": "The same sum, on ωB97X-D3(BJ)'s orbitals in that basis, with their binding energies from PySCF's G₀W₀ (density-fitted, by analytic continuation), and with no level moved. Each estimates a band of the photoelectron spectrum, without spin–orbit coupling, though beyond about 20 eV a real band often breaks up into satellites. Levels that DFT puts deeper than 40 eV only keep DFT's energies, and are marked so. A level's make-up is Löwdin's, in the free atoms' orbitals.", "dipole_and_polarisability": "ωB97M-V without its VV10 term, in PySCF, with all electrons in x2c-TZVPPall and diffuse functions. The polarisability is the electronic part alone, from the dipole in small static fields."}, "checks_against_measurements": ["On 13 measured peak cross sections of main-group molecules (etchants, CO2 and halides of Si, Ga, Ge and Sn), BEB on Hartree–Fock's levels is off by a mean of 1.54 Å² (20.6%), and it misses the limits that were set beforehand (20% in values, 50% in their differences, and 85% of those with the right sign). Its mean signed error is -9.8%, and its largest is 3.71 Å². Its differences between related molecules are 38% off, and 10 of the 11 that are clearly not zero have the right sign. On those 13, BEB on G₀W₀'s levels is off by 22.7%, and misses the limits too. On 7 more (alcohols, oxides of nitrogen and C2H2), which are too few to judge, the two are off by 12.5% and 20.6%, or 16.1% and 19.5% with a rough value for SiMe4.", "The rates, and the cross sections away from the peak, aren't checked.", "On 240 measured photoelectron bands up to 20 eV, of 50 small closed-shell molecules with no metal (matched in order), G₀W₀ is off by a mean of 0.24 eV (1.6%) and at most 1.0 eV, which passes the limit of 3% that was set beforehand. On 58 measured first bands of closed shells, many with heavy atoms, G₀W₀ is off by a mean of 0.15 eV (1.3%) and at most 0.5 eV, which passes the limit of 3% that was set beforehand. Radicals' aren't checked.", "On 16 measured polarisabilities (of hydrides, halides, three metallocenes and OsO4), ωB97M-V is off by a mean of 0.31 Å³ (3.6%), which passes the limit of 6% that was set beforehand, as do its trends. It had no case like this one, so this counts as unchecked."], "vertical_ionisation_energy_eV": {"ωB97M-V": 8.81, "PBE0-D3(BJ)": 8.65, "r²SCAN-D4": 8.55, "B2GP-PLYP-D3(BJ)": 8.82, "CCSD(T)": 8.92}, "Hartree–Fock_orbitals_[binding_eV,kinetic_eV,electrons]": [[10.2, 37.7, 2, "moved to the ionisation energy"], [10.5, 23.6, 2], [12.0, 24.2, 2], [12.5, 24.6, 4], [13.2, 22.4, 2], [13.8, 26.6, 2], [14.2, 21.7, 2], [14.5, 33.2, 2], [15.2, 27.5, 2], [16.8, 30.4, 2], [17.0, 26.0, 2], [17.4, 26.6, 2], [19.8, 23.1, 2], [23.6, 34.9, 2], [26.4, 37.0, 2], [29.0, 14.6, 2], [29.7, 14.0, 2], [33.0, 45.2, 2], [306.4, 435.9, 4], [423.6, 601.9, 2]], "BEB_cross_section_Å²": {"10 eV": 0.194, "12 eV": 0.726, "15 eV": 2.58, "20 eV": 6.63, "30 eV": 12.3, "50 eV": 16.9, "70 eV": 17.7, "100 eV": 17.0, "200 eV": 13.2, "500 eV": 7.62, "1000 eV": 4.58}, "its_peak": {"eV": 70, "Å²": 17.7}, "BEB_rate_coefficient_for_Maxwellian_electrons_m³_per_s": {"kT = 2 eV": {"value": 4.6e-16, "with_the_methods'_highest_and_lowest_ionisation_energies": [4.5e-16, 5.1e-16]}, "kT = 3 eV": {"value": 3.7e-15, "with_the_methods'_highest_and_lowest_ionisation_energies": [3.6e-15, 3.9e-15]}, "kT = 5 eV": {"value": 2.4e-14, "with_the_methods'_highest_and_lowest_ionisation_energies": [2.4e-14, 2.5e-14]}, "kT = 10 eV": {"value": 1.2e-13, "with_the_methods'_highest_and_lowest_ionisation_energies": [1.2e-13, 1.3e-13]}}, "on_G₀W₀'s_levels": {"G₀W₀_levels_[binding_eV,kinetic_eV,electrons,make-up]": [[9.2, 41.0, 2, "66% N 2p"], [10.2, 23.3, 2, "42% Cl 3p, 26% Sb 5p"], [11.2, 24.4, 2, "99% Cl 3p"], [11.7, 24.7, 4, "91% Cl 3p"], [12.3, 22.9, 2, "64% Cl 3p"], [13.0, 26.9, 2, "42% Cl 3p"], [13.4, 23.6, 2, "57% Cl 3p"], [13.6, 31.1, 2, "39% C 2p, 24% H 1s"], [14.4, 28.1, 2, "59% C 2p, 36% H 1s"], [15.6, 33.3, 2, "45% C 2p, 27% N 2p"], [15.9, 25.8, 4, "44% C 2p, 20% H 1s"], [18.1, 24.9, 2, "28% Sb 5s"], [20.9, 33.4, 2, "24% H 1s, 21% C 2s"], [23.4, 38.1, 2, "47% C 2s, 31% H 1s"], [24.4, 14.7, 2, "91% Cl 3s"], [25.1, 14.3, 2, "78% Cl 3s"], [28.1, 45.2, 2, "44% N 2s, 23% C 2s"], [280.4, 435.5, 4, "99% C 1s", "DFT's"], [392.5, 601.4, 2, "100% N 1s", "DFT's"]], "BEB_cross_section_Å²": {"10 eV": 0.118, "12 eV": 0.83, "15 eV": 3.28, "20 eV": 7.93, "30 eV": 14.3, "50 eV": 19.0, "70 eV": 19.7, "100 eV": 18.8, "200 eV": 14.5, "500 eV": 8.28, "1000 eV": 4.96}, "its_peak": {"eV": 68, "Å²": 19.7}, "BEB_rate_coefficient_for_Maxwellian_electrons_m³_per_s": {"kT = 2 eV": 5.3e-16, "kT = 3 eV": 4.4e-15, "kT = 5 eV": 2.8e-14, "kT = 10 eV": 1.4e-13}, "agreement": "Its first level, at 9.15 eV, is 4% above ωB97M-V's vertical ionisation energy. Its peak is 11% above that on Hartree–Fock's levels, and its rate at kT = 3 eV is 19% above theirs."}, "in_ωB97M-V": {"dipole_moment_D": 3.16, "mean_polarisability_Å³": 15.3}, "atoms_in_ωB97X-D3(BJ)_Å": "Sb 0.000 0.000 0.000; Cl -0.312 2.140 0.935; Cl 2.251 -0.154 0.588; C -0.281 -0.846 2.871; N -0.685 -1.095 1.498; C -2.065 -1.538 1.373; H -0.892 -0.063 3.341; H -0.385 -1.765 3.456; H 0.764 -0.537 2.906; H -2.333 -1.674 0.320; H -2.776 -0.828 1.818; H -2.194 -2.505 1.872", "run_times": ["ωB97X-D3(BJ) relaxations of a neutral species, with its vibrations, and its single points in four functionals and with spin–orbit coupling, and its ions at that structure, its Hartree–Fock orbitals and its dipole in small fields, in PySCF (12 atoms): 701 s on 8 vCPUs (AMD EPYC).", "ωB97X-D3(BJ) single points of a neutral and its cation, with the neutral's Hartree–Fock orbitals and G0W0 levels, in PySCF (12 atoms): 110 s on 8 vCPUs (Intel Xeon)."]}